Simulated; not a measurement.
{"formula": "CuV6O15", "space_group": "P-1", "property": "surface energy and work function", "of": {"face": "(0 1 1)", "terminations": ["2 O, with Cu at 0.33 Å beneath it as cut", "2 O, with Cu at 0.33 Å beneath it as cut"]}, "method": {"name": "r²SCAN on a slab", "program": "dft", "known_error": "In our r²SCAN tests on four faces of Fe and Ni, work functions were 0.25 to 1.0 eV too low, and Fe's mean surface energy matched measurement; other magnets' are untested."}, "notes": ["The slab was started in the crystal's magnetic order, and no other was tried at the face.", "The surface stress is rough: in our test on one face of a metal, it went from 0.8 to 1.9 N/m with the mesh and the thickness.", "The cut breaks 7.9 V–O (2.17 to 2.38 Å) and 2.0 Cu–O (1.87 Å) bonds per nm², for the two new faces together.", "The slab's two sides end in the same planes, but their atoms may lie differently, so its energy and stress are their means, and any pair of numbers has one for each.", "The slab's atoms weren't shaken in DFT, so any distortion that orders the orbitals at the face may have been missed. In our tests with a U on six faces whose ions have a choice of orbitals, shaking lowered two surface energies, by 12 and 23%.", "The slab is bare and stoichiometric. A learned potential (PET-OMat) chose its cut and starting positions, from which r²SCAN relaxed it, with its middle held. A reconstruction may have been missed, and no other thickness was tried.", "The remaining notes are on the crystal's structure and ground state.", "r²SCAN binds monovalent Cu in oxides too weakly against divalent Cu and the metal, by about 0.1 eV for each Cu atom in our test against measurement. So it makes Cu₂O unstable against CuO and Cu, though the real one is stable.", "Without a U, r²SCAN can turn an insulating oxide or halide with moments into a metal.", "r²SCAN can give a metal moments that are too large, or that the real one lacks, and can choose the wrong order."], "caution": "Some of these results are doubtful; see the notes after them.", "values": {"mean_surface_energy_J_per_m2": 0.3, "work_function_eV": [5.85, 5.85], "mean_tensile_surface_stress_averaged_over_directions_N_per_m": 1.2, "outer_atoms_move_out_from_slab_middle_A": [{"O": {"least": -0.05, "greatest": 0.2}}, {"O": {"least": -0.05, "greatest": 0.2}}]}, "structure": {"cell": {"a": 7.193, "b": 7.718, "c": 10.051, "alpha": 105.76, "beta": 90.57, "gamma": 103.09}, "sites": [["Cu", "2i", 0.192, 0.033, 0.369], ["V", "2i", 0.0599, 0.2234, 0.1219], ["V", "2i", 0.138, 0.5853, 0.4079], ["V", "2i", 0.1687, 0.665, 0.0912], ["V", "2i", 0.3298, 0.324, 0.9005], ["V", "2i", 0.3566, 0.433, 0.5947], ["V", "2i", 0.4437, 0.7759, 0.8786], ["O", "1a", 0, 0, 0], ["O", "1d", 0.5, 0, 0], ["O", "2i", 0.0698, 0.1881, 0.2734], ["O", "2i", 0.0953, 0.3783, 0.9521], ["O", "2i", 0.1244, 0.5058, 0.5816], ["O", "2i", 0.1323, 0.5227, 0.2229], ["O", "2i", 0.1685, 0.8061, 0.4508], ["O", "2i", 0.1815, 0.7336, 0.9133], ["O", "2i", 0.2137, 0.8677, 0.2011], ["O", "2i", 0.2735, 0.1281, 0.7923], ["O", "2i", 0.283, 0.2109, 0.5373], ["O", "2i", 0.3165, 0.2645, 0.0804], ["O", "2i", 0.3709, 0.4801, 0.779], ["O", "2i", 0.3787, 0.5287, 0.4308], ["O", "2i", 0.4093, 0.6304, 0.0527], ["O", "2i", 0.4617, 0.8031, 0.7273]], "relaxed_in": "r²SCAN", "starting_structure": "a calculated one from the Alexandria database", "slab": {"atoms": 132, "thickness_A": 15.4, "surface_cell": {"a": 7.19, "b": 14.24, "gamma": 96.6}}}, "ground_state": {"method": "r²SCAN", "program": "dft", "energy_above_hull_meV_per_atom": 6, "magnetic_order": "ferrimagnetic", "kind_of_order_is_decided_in_this_method": false}, "notes_on_the_results": {"notes": ["Relaxing moves Cu atoms by up to 1.3 Å, so the values are of a face that has rearranged, and may no longer end as it was cut.", "The atoms of so soft a crystal can stay where the learned potential left them, with forces under the limit, so the outer atoms' moves are unsure.", "In r²SCAN+U (U = 1 eV on V) the crystal has a gap of 0.22 eV. Here it's relaxed and cut without the U, which our slabs keep only for closed shells, or for magnets with a clear gap. The slab's d or f electrons may still have settled in other orbitals than the crystal's, which isn't checked directly.", "The remaining notes are on the crystal's structure and ground state.", "The crystal's relaxation began in space group P1 with 44 atoms in the primitive cell, and ended within 0.03 Å of the higher symmetry of space group P-1.", "The magnetic order is undecided, since the lowest states are too close to rank with confidence.", "The ground state's Fermi level lies about 0.5 eV above a gap of about 0.7 eV, with 6 electrons between them for every 44 atoms."]}, "run_times": {"this_property": ["The learned potential PET-OMat, first guess at the structure, which DFT may not use (44 atoms): 27 s on 4 vCPUs (AMD EPYC).", "The learned potential PET-OMat, screening and relaxations of candidate slabs, 4 runs: from 2.9 min (at most 96 atoms, 1 face) to 11 min (at most 164 atoms, 5 faces) on 16 vCPUs (AMD EPYC), summing to 29 min.", "r²SCAN relaxation in a fixed cell (132 atoms, 18 k-points, spin-polarised, cell with vacuum, 9 steps): 15 min on 32 vCPUs (AMD EPYC).", "r²SCAN relaxation in a fixed cell, 4 runs (88 atoms, spin-polarised, cell with vacuum): from 13 min (24 k-points, 8 steps) to 24 min (30 k-points, 16 steps) on 16 vCPUs (AMD EPYC), summing to 63 min.", "r²SCAN single point (132 atoms, 32 k-points, spin-polarised, cell with vacuum): 9.4 min on 32 vCPUs (AMD EPYC).", "r²SCAN single point, 7 runs (spin-polarised): from 7.7 min (44 atoms, 392 k-points) to 17 min (88 atoms, 48 k-points, cell with vacuum) on 16 vCPUs, summing to 78 min.", "Together these used 58 vCPU-hours.", "These runs were for 5 cuts of its faces together."]}}